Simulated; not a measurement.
{"formula": "Ag2Al2Te3S", "space_group": "C2", "property": "point defect", "of": {"defect": "N on Te's site", "site": ["Te", "2a", 0, 0.7032, 0]}, "method": {"name": "r²SCAN+rVV10 supercell at one k-point, searched from several starting structures in PBEsol, corrected for its size, and set against HSE06's band edges", "program": "VASP 6.6.1, with our DFT code for the band edges and the permittivity, and pydefect 0.10.1 for the correction", "known_error": "Twenty-four acceptors' levels were 0.26 eV from measured ones on average, and mostly too deep; formation energies were 0.5 eV off for Schottky and Frenkel pairs, nearly all in halides, and a like calculation of neutral oxygen vacancies was 0.8 eV off."}, "notes": ["N₂ is taken as no richer than at 1000 K and 1 bar, and all else is at 0 K.", "Only the nearest neighbours are listed, so longer bonds may be left out.", "The remaining notes are on the crystal's structure and ground state.", "r²SCAN+rVV10 puts Cu's and Ag's filled d levels too high, so such a compound's gap is typically 0.6 to 1.1 eV too narrow, and can close."], "caution": "Some of these results are doubtful; see the notes after them.", "structure": {"cell": {"a": 12.931, "b": 6.252, "c": 6.12, "beta": 116.75}, "sites": [["Ag", "4c", 0.1121, 0, 0.8313], ["Al", "4c", 0.1183, 0.4647, 0.3849], ["Te", "2a", 0, 0.7032, 0], ["Te", "4c", 0.2476, 0.2207, 0.2635], ["S", "2b", 0, 0.2751, 0.5]], "relaxed_in": "r²SCAN+rVV10", "starting_structure": "a calculated one, made by putting other elements into a structure from the Materials Project or the Crystallography Open Database and relaxing it with the learned potential PET-OMat"}, "values": {"host_band_gap_eV": 2.15, "stable_charges": [0, -1], "transition_levels": [{"charges": "0/-1", "above_valence_band_eV": 0.07, "below_conduction_band_eV": 2.09, "kind": "shallow acceptor"}], "formation_energy_with_fermi_level_at_valence_band_top_eV": {"0": 3.46, "-1": 3.53}, "formation_energy_with_fermi_level_in_mid_gap_eV": 2.45, "growth_for_these_energies": {"favours_the_defect": "most", "chemical_potentials_from_elements_at_0_K_eV": {"N": -1.89, "Te": 0.0}, "in_equilibrium_with": ["the phases into which the crystal would decompose, in its place", "elemental Te", "solid Ag₂Te from the Materials Project", "solid AgAlTe₂ from the Materials Project", "solid AlN from the Materials Project"]}}, "ground_state": {"method": "r²SCAN+rVV10", "program": "our DFT code", "energy_above_hull_meV_per_atom": 37, "magnetic_order": "none"}, "notes_on_the_results": {"notes": ["Charges from +1 to −1 were calculated, in a supercell of 48 atoms whose images lie 11.5 Å apart. There, at one mean-value k-point, away from Γ, VASP relaxed nine defect structures with PBEsol, and then, with r²SCAN+rVV10, the best at each charge that the defect held. A relaxation stops, often at its first step in the second functional, once it is predicted to gain under 4 meV more in the first or 8 meV in the second, and that gain is counted. One that runs out of steps may have up to 50 meV left. The size correction (after Kumagai and Oba) uses a static permittivity of 8.9 to 9.5 by axis. Of two sites it is on the one that is lowest at a charge of −1, by 0.05 eV in PBEsol. Its other charges were started only there, and on another site its levels may differ.", "Aligned by the mean electrostatic potential, HSE06's valence-band top lies 0.35 eV below r²SCAN+rVV10's, and its conduction-band bottom 0.12 eV above r²SCAN+rVV10's, whose gap is 1.69 eV with the supercell's settings. These values leave out spin–orbit coupling, which narrows the ground state's gap by 0.09 eV. Unless it is said below, a deep level stays put while those edges move, so its depth changes by that edge's shift.", "The level (0/−1) is shallow: no deeper state of its hole was found by a search that began in PBEsol, and a hydrogen-like model with a calculated band mass of 0.42 free-electron masses binds it by roughly 0.067 eV.", "At a charge of −1, it has 2 Al at 1.82 Å and 2 Ag at 2.23 Å, where Te had 2 Al at 2.62 Å and 2 Ag at 2.82 Å, and lies 0.7 Å off the site, and 2 Ag atoms have moved 1.3 Å towards the defect's site.", "These energies put the crystal 37 meV per atom above its competing phases of other formulas, so it is taken as level with them, which narrows the chemical potentials' range or fixes them."]}, "run_times": {"this_property": ["Our DFT code, r²SCAN single point, 2 runs (8 atoms): 8 s (48 k-points) and 11 s (180 k-points) on 4 vCPUs.", "Our DFT code, r²SCAN single point with band energies, 3 runs (8 atoms): from 8 s (48 k-points, bands at 5 k-points) to 20 s (48 k-points, bands at 106 k-points) on 4 vCPUs, summing to 36 s.", "Our DFT code, HSE06 single point with band energies (8 atoms, 50 k-points, bands at 4 k-points): 2.2 min on 16 vCPUs (AMD EPYC).", "Our DFT code, r²SCAN DFPT Γ-point phonons, permittivity and Born charges with their ground state (8 atoms, 72 k-points, further k-points of its own for the field's response): 76 s on 16 vCPUs (Intel Xeon).", "pydefect, finite-size charge corrections, 8 runs: 2 s each on 4 vCPUs (AMD EPYC), summing to 16 s.", "Its runs, timed or not, include those on the perfect crystal, and any on an element, but not those behind its hull of competing phases."]}}